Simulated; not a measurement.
{"formula": "Ga2GeCl8", "space_group": "C2/m", "property": "electric field gradients and quadrupole couplings", "method": {"name": "r²SCAN+rVV10", "program": "dft", "known_error": "In our tests on 74 crystals, 83 quadrupole couplings of various elements lay typically 10% from the measured ones, and within 25% four times in five, though small ones can be far off."}, "notes": ["The gradients are for atoms at rest. Vzz is the tensor's principal value of largest size. A coupling is the size of eQVzz/h, for the isotope's tabulated quadrupole moment Q (Stone, IAEA, INDC(NDS)-0833, 2021). A site's number counts its element's sites in the structure's order.", "The remaining notes are on the crystal's structure and ground state.", "The gap of a halide in r²SCAN+rVV10 is typically 25 to 35% too narrow, by our tests."], "caution": "Some of these results are doubtful; see the notes after them.", "values": {"sites": {"Ga": {"Vzz_1e21_V_per_m2": -5.02, "asymmetry": 0.28, "isotope": "69Ga", "quadrupole_coupling_size_MHz": 20.7, "highest_NQR_line_MHz": 10.5}, "Ge": {"Vzz_1e21_V_per_m2": -2.09, "asymmetry": 0.03, "isotope": "73Ge", "quadrupole_coupling_size_MHz": 9.9, "highest_NQR_line_MHz": 1.65}, "Cl1": {"Vzz_1e21_V_per_m2": 16.8, "asymmetry": 0.42, "Vzz_axis": "towards a neighbouring Ga", "isotope": "35Cl", "quadrupole_coupling_size_MHz": 33.3, "highest_NQR_line_MHz": 17.1}, "Cl2": {"Vzz_1e21_V_per_m2": 20.6, "asymmetry": 0.03, "Vzz_axis": "towards a neighbouring Ga", "isotope": "35Cl", "quadrupole_coupling_size_MHz": 40.7, "highest_NQR_line_MHz": 20.4}, "Cl3": {"Vzz_1e21_V_per_m2": 13.7, "asymmetry": 0.92, "Vzz_axis": "towards a neighbouring Ga", "isotope": "35Cl", "quadrupole_coupling_size_MHz": 27.0, "highest_NQR_line_MHz": 15.3}}}, "structure": {"cell": {"a": 12.799, "b": 7.609, "c": 6.121, "beta": 95.87}, "sites": [["Ga", "4i", 0.1861, 0, 0.6349], ["Ge", "2a", 0, 0, 0], ["Cl", "4i", 0.1776, 0, 0.2727], ["Cl", "4i", 0.3479, 0, 0.7584], ["Cl", "8j", 0.0956, 0.2247, 0.7473]], "relaxed_in": "r²SCAN+rVV10", "starting_structure": "a calculated one from the Open Quantum Materials Database"}, "ground_state": {"method": "r²SCAN+rVV10", "program": "dft", "energy_above_hull_meV_per_atom": 14, "magnetic_order": "none"}, "notes_on_the_results": {"notes": ["By Löwdin's projections, Cl1's p orbital along the axis of Vzz holds 1.60 electrons, and the two across it 1.88 each on average; Cl2's p orbital along the axis of Vzz holds 1.59 electrons, and the two across it 1.91 each on average; Cl3's p orbital along the axis of Vzz holds 1.64 electrons, and the two across it 1.84 each on average. These counts move charge from anions to cations, so they compare only between sites with like neighbours, and to about 0.03 electron. In our tests such counts followed large changes of a gradient, but not always those of about 10%.", "Where the asymmetry is near 1, Vzz's sign and axis say little.", "The remaining notes are on the crystal's structure and ground state.", "The crystal's relaxation moved far from the starting structure.", "The crystal lies 14 meV per atom above another structure of this formula, one built by analogy with a form of Ga₂SnCl₈, in space group C2/c."]}, "run_times": {"this_property": ["r²SCAN+rVV10 single point with electric field gradients (11 atoms, 126 k-points): 7 s on 16 vCPUs (AMD EPYC).", "r²SCAN+rVV10 single point (11 atoms, 126 k-points): 11 s on 16 vCPUs (Intel Xeon).", "Together these used 4.8 vCPU-minutes."]}}